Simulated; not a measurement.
{"formula": "ScGeTaO6", "space_group": "P4_2nm", "property": "refractive index and optical absorption", "method": {"name": "r²SCAN by independent particles, moved to HSE06's gap, without excitons, local fields, phonons or spin–orbit coupling", "program": "dft", "known_error": "In our tests on 54 crystals with direct gaps over 1.2 eV, it missed the refractive index measured below the gap by 3% on average, while Abbe numbers were about a quarter too high, and absorption near the edge was often only half the measured."}, "notes": ["The onsets share the error of HSE06's gap. In our tests on 35 oxides of early transition metals to which it gave over 4 eV, HSE06's gap was always wider than the measured one, mostly an edge of absorption, by 1.0 eV on average.", "The remaining notes are on the crystal's structure and ground state.", "The gap in r²SCAN is typically 20 to 30% too narrow, by our tests."], "values": {"refractive_index_at_long_wavelengths": 2.06, "electronic_permittivity": 4.24, "refractive_index_at_589_nm": 2.1, "refractive_index_at_589_nm_by_polarisation": {"across c": 2.07, "along c": 2.17}, "birefringence_at_long_wavelengths": 0.1, "birefringence_at_589_nm": 0.104, "abbe_number": 35, "onset_of_direct_absorption_at_1_per_μm_eV": 4.87, "onset_above_band_gap_eV": 0.81, "onset_of_direct_absorption_at_10_per_μm_eV": 5.61, "direct_absorption_at_589_nm_per_μm": 0, "efficiency_of_an_ideal_solar_cell_0.5_μm_thick_by_direct_absorption_percent": 0.0}, "structure": {"cell": {"a": 4.649, "c": 9.135}, "sites": [["Sc", "2a", 0, 0, 0], ["Ge", "2a", 0, 0, 0.3303], ["Ta", "2a", 0, 0, 0.6673], ["O", "4c", 0.1836, 0.1836, 0.4898], ["O", "4c", 0.1962, 0.1962, 0.178], ["O", "4c", 0.208, 0.208, 0.8192]], "relaxed_in": "r²SCAN", "starting_structure": "a calculated one from the Alexandria database"}, "ground_state": {"method": "r²SCAN", "program": "dft", "energy_above_hull_meV_per_atom": 57, "magnetic_order": "none"}, "notes_on_the_results": {"notes": ["Every transition is moved up by 1.15 eV, which makes the least direct gap 4.06 eV, as in HSE06. That is also its band gap.", "The transition across r²SCAN's least direct gap, at Γ, is forbidden or nearly so: its Kane energy 2|p|²/m is under 0.01 eV. The first transition at that point whose mean Kane energy is 1 eV or more lies 2.58 eV higher.", "Direct absorption that is under 1 per μm, but can still matter in a thick piece, begins at the least direct gap of 4.06 eV.", "Some polarisation reaches 1 per μm at 4.81 eV, and at 5.22 eV all of them do, a spread of 0.41 eV. By axis, it is first reached at 4.81 eV across c and 5.22 eV along c.", "Up to 11 eV, the mean ε₂, smoothed, has peaks of 7.8 at 6.6 eV and 4.9 at 9.6 eV."]}, "run_times": {"this_property": ["HSE06 single point with band energies (18 atoms, 75 k-points, bands at 2 k-points): 30 s on 16 vCPUs (AMD EPYC).", "r²SCAN single point with independent-particle optics, 2 runs (18 atoms, 100 k-points): 18 s (1 k-point for the optics, 47 empty bands) and 2.6 min (67 empty bands) on 4 vCPUs (AMD EPYC).", "Together these used 20 vCPU-minutes."]}}